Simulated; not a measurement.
{"formula": "Zr2CoH5", "space_group": "P4/ncc", "property": "orbital make-up of the electronic states", "method": {"name": "r²SCAN, with Löwdin's projections of the states", "program": "our DFT code", "known_error": "In our tests on 61 crystals, our DFT code and VASP agreed within 0.05 eV on a centre and 1 point on a share nine times in ten, but another choice of orbitals often changes a share by 10 to 60% of itself, and typically moves a centre by 0.1 eV, or by 0.3 for an early metal's d and 0.7 for a metal's p."}, "notes": ["Our DFT code projects the states on free atoms' orbitals, made orthogonal by Löwdin's method, and our own script averages over energy, so counts and shares are approximate.", "A shell's centre is the mean energy of the middle 80% of its filled states, over all its element's atoms, and its marks are the means around their 10% and 90% points. Its count includes its share of the bonds, so a formally empty shell has one too.", "Energies are from the Fermi level, and states are counted down to −12 eV, or −17 for Zr 4d. A shell may have gaps between its marks, so its centre is a mean and needn't be a level. Weight in a distant band can pull a mark far out, and the centre too.", "Densities of states are of both spins, and are converged to about 5%, except beside narrow peaks and in dips. Those at the Fermi level are averaged over about 0.1 eV, so beside a steep edge they take in its tail.", "The rest of the states lies in shells that aren't named, such as most elements' outer s, or in no orbital, as between the atoms. Most metals' empty p shells aren't projected on, so their neighbours' counts and shares take in part of that weight.", "The remaining notes are on the crystal's structure and ground state.", "r²SCAN can give a metal moments that are too large, or that the real one lacks, and can choose the wrong order."], "structure": {"origin_choice": 2, "cell": {"a": 6.859, "c": 5.701}, "sites": [["Zr", "8f", 0.0885, 0.9115, 0.25], ["Co", "4c", 0.25, 0.25, 0.014], ["H", "4b", 0.75, 0.25, 0], ["H", "16g", 0.0347, 0.1641, 0.0699]], "relaxed_in": "r²SCAN", "starting_structure": "a measured one, of the deuterated compound, from the Crystallography Open Database"}, "values": {"filled_shells": {"Zr 4d": {"electrons_per_atom": 3.2, "centre_eV": -3.32, "lower_mark_eV": -7.4, "upper_mark_eV": -0.5}, "Co 3d": {"electrons_per_atom": 7.9, "centre_eV": -2.29, "lower_mark_eV": -4.9, "upper_mark_eV": -0.9}, "H 1s": {"electrons_per_atom": 1.1, "centre_eV": -6.66, "lower_mark_eV": -8.8, "upper_mark_eV": -4.5}}, "states_at_the_fermi_level_per_eV_per_atom": 0.21, "mean_states_per_eV_per_atom_in_ranges_from_the_fermi_level": {"−1.5 to 0 eV": 0.33, "−0.3 to 0 eV": 0.26, "0 to 0.3 eV": 0.2, "0 to 1.5 eV": 0.32}, "shares_at_the_fermi_level_percent": {"Zr 4d": 62, "Co 3d": 31, "H 1s": 2, "the rest": 5}, "states_at_the_fermi_level_per_eV_per_atom_of_its_element": {"Zr 4d": 0.51, "Co 3d": 0.51, "H 1s": 0.008}}, "ground_state": {"method": "r²SCAN", "program": "our DFT code", "energy_above_hull_meV_per_atom": 43, "magnetic_order": "ferromagnetic"}, "notes_on_the_results": {"notes": ["Within 1.5 eV of the Fermi level the density of states, per eV and atom and averaged over about 0.1 eV, is highest (0.54) at the lower end of that range. Within 1.5 eV of the Fermi level it is lowest (0.20) at +0.10 eV."]}, "run_times": {"this_property": ["Our DFT code, r²SCAN single point with density of states (32 atoms, 150 k-points, 1,200-point k-mesh for the density of states, spin-polarised): 88 s on 16 vCPUs (AMD EPYC)."]}}